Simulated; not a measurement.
{"formula": "RuS2", "space_group": "Pa-3", "property": "Seebeck coefficient against doping and temperature", "of": {"carriers": "electrons"}, "method": {"name": "Boltzmann equation at a constant relaxation time, on r²SCAN's bands with spin–orbit coupling", "program": "Our DFT code and BoltzTraP2 26.3.1", "known_error": "In our tests on 18 doped crystals with gaps under 1 eV in r²SCAN, it missed 76 measured coefficients by 24 μV/K in the median, and nine in ten by under 100."}, "notes": ["BoltzTraP2 interpolated the bands from 144 k-points that symmetry leaves distinct, and misses further points near the edges by about 3 meV.", "Each mass is that of one parabolic band with as many electrons and the same conductivity or Seebeck coefficient. Those are of the electrons alone, and count the undoped crystal's own among them.", "While one sign of carrier conducts, the coefficient depends on how the relaxation time changes with energy, and not on its length. The second set of values has scattering in proportion to the density of states, which in doped crystals missed measurements by more, nearly always falling short, and sometimes had the wrong sign.", "The highest power factor is sought among the dopings of 10¹⁷ to 10²¹ per cm³ that give the coefficient the carriers' own sign, and leave the Fermi level within 0.5 eV of the gap.", "Doping only moves the Fermi level in the static crystal's bands, which is crude at 10²¹ per cm³. Phonon drag and polarons are left out, and whether the crystal can be so doped or so heated isn't calculated."], "caution": "Some of these results are doubtful; see the notes after them.", "values": {"net_doping_per_cm3": [1e+18, 1e+19, 1e+20, 1e+21], "seebeck_coefficient_microvolt_per_K": {"300 K": [-367, -180, -53, null], "600 K": [-457, -264, -100, null], "900 K": [-389, -312, -139, null]}, "seebeck_coefficient_with_scattering_by_density_of_states_microvolt_per_K": {"300 K": [-317, -138, -30, null], "600 K": [-406, -215, -63, null], "900 K": [-398, -261, -92, null]}, "conductivity_over_relaxation_time_1e18_per_ohm_m_s": {"300 K": [0.073, 0.73, 6.6, null], "600 K": [0.07, 0.7, 6.5, null], "900 K": [0.14, 0.68, 6.2, null]}, "undoped_seebeck_coefficient_microvolt_per_K": {"600 K": -540, "900 K": -360}, "undoped_seebeck_coefficient_with_scattering_by_density_of_states_microvolt_per_K": {"600 K": -671, "900 K": -427}, "undoped_conductivity_over_relaxation_time_1e18_per_ohm_m_s": {"600 K": 0.0035, "900 K": 0.1}, "undoped_carriers_of_each_sign_per_cm3": {"600 K": 4.5e+16, "900 K": 1.4e+18}, "fermi_level_above_the_conduction_band_bottom_eV": {"300 K": [-0.04, 0.03, 0.2, null], "600 K": [-0.14, -0.02, 0.18, null], "900 K": [-0.21, -0.08, 0.16, null]}, "conductivity_mass_in_electron_masses": {"300 K": [0.38, 0.39, 0.42, null], "600 K": [0.4, 0.41, 0.44, null], "900 K": [0.42, 0.42, 0.45, null]}, "seebeck_mass_in_electron_masses": {"300 K": [0.37, 0.37, 0.39, null], "600 K": [0.38, 0.38, 0.39, null], "900 K": [0.38, 0.39, 0.39, null]}, "highest_power_factor_over_relaxation_time_1e10_W_per_m_K2_s": {"300 K": 2.5, "600 K": 6.8, "900 K": 12}, "doping_at_that_power_factor_per_cm3": {"300 K": 2e+19, "600 K": 5e+19, "900 K": 1e+20}, "seebeck_coefficient_at_that_power_factor_microvolt_per_K": {"300 K": -132, "600 K": -137, "900 K": -139}, "gap_of_these_bands_eV": 0.86}, "structure": {"cell": {"a": 5.632}, "sites": [["Ru", "4a", 0, 0, 0], ["S", "8c", 0.3879, 0.3879, 0.3879]], "relaxed_in": "r²SCAN", "starting_structure": "a measured one from the Crystallography Open Database"}, "ground_state": {"method": "r²SCAN", "program": "our DFT code", "energy_above_hull_meV_per_atom": 0, "magnetic_order": "none"}, "notes_on_the_results": {"notes": ["The undoped crystal's own electrons and holes change the coefficient by 10 μV/K or more up to 10¹⁸ per cm³ at 900 K, and the second set's often at heavier doping and lower temperature too. Those values hang on the gap, and on giving electrons and holes the same relaxation time. r²SCAN usually makes a gap too narrow. HSE06 gives these bands a gap of 1.72 eV.", "The bands have a gap of 0.86 eV, against a gap of 0.88 eV without spin–orbit coupling.", "Within 0.3 eV of their bottom, the conduction bands have minima at Γ (one valley).", "The undoped values hang on the gap, and the coefficient above all on the assumption that electrons and holes have the same relaxation time. At 600 K they hold only for a perfect crystal, since a real one's defects can outnumber so few carriers. At 600 K the coefficient can be tens of μV/K off, since the sums count no state over 18 kT from the Fermi level. At 300 K the gap is too wide for the sums to give them.", "A null Seebeck coefficient at one doping is where the Fermi level would lie over 0.5 eV beyond the gap, which wasn't calculated.", "The remaining notes are on the crystal's structure and ground state.", "An estimate puts this formula's other structure higher. It rests on a stored DFT result in ABINIT's r²SCAN, shifted by a fit to the scale of our DFT code's r²SCAN. Only the shift depends on a structure that a learned potential relaxed.", "At its size, the gap in r²SCAN is typically 20 to 40% too narrow, by our tests, and can be under half the real one."]}, "run_times": {"this_property": ["Our DFT code, r²SCAN+SOC single point with band energies, 3 runs (12 atoms, 5×5×5 k-mesh): from 8 s (bands at 22 k-points) to 21 s (bands at 114 k-points) on 16 vCPUs (AMD EPYC), summing to 39 s.", "BoltzTraP2, band interpolation and Boltzmann transport (12 atoms, 13 bands, 144 irreducible k-points): 6 s on 4 vCPUs (Intel Xeon).", "BoltzTraP2, band interpolation and search for valleys (12 atoms, 13 bands, 144 irreducible k-points): 2 s on 4 vCPUs (Intel Xeon).", "Together these used 11 vCPU-minutes."]}}